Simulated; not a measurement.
{"material": "amorphous Y₀.₅Zr₀.₅O₁.₅N₀.₁₇ on GaN", "family": "amorphous insulators on GaN and silicon carbide", "design": {"channel": "GaN", "host": "Zr", "guest": "Y", "share": 0.5, "nitrogen": 0.1}, "what": "one periodic stack of partly crystallised Y₀.₅Zr₀.₅O₁.₅N₀.₁₇ and GaN(0001), with two interfaces", "formula": "Ga120Y20Zr20H18N128O67", "method": "Quenched from the melt with the learned potential PET-MAD, and partly relaxed in r²SCAN with the channel's inner planes held. The barriers use this stack's line-up, HSE06 edges for the channel, and dielectric-dependent PBE0 edges for the vibrating glass. The channel is two mirrored halves, whose backs are capped with hydrogen and face each other across a gap.", "check_against_measurements": {"summary": "Barriers for holes were compared with 18 photoemission values from three groups, mostly of simple oxides on GaN. A change of insulator within one group's values was 0.63 eV off, against 1.03 eV for predicting no change, but among the metal oxides alone it was hardly better than predicting no change. Barriers for electrons failed the same check (1.6 eV off, no better than no change), and oxynitrides, the interface's own dipole and the other properties are unchecked.", "properties": {"barrier for holes": {"bar": "missed, with an error in a change of 0.63 eV, where 0.5 was allowed and predicting no change gives 1.03", "least_change_taken_as_resolved": "0.65 eV"}}, "failed": {"barrier for electrons": "an error in a change of 1.63 eV, against a bar of 0.50 and 1.60 for predicting no change"}}, "known_limit": "Against 12 measured cases on GaN and SiC, ten of this method's conduction edges were within about 0.8 eV, as often high as low. MgO's was about 3 eV too low, and that of an oxide of Al and Ti 1.5 eV too high. So a change in the barrier for electrons between insulators was no better than predicting none.", "caveats": ["By our own rule, a cell is partly crystallised if its cations' strongest Bragg peak is over half a perfect crystal's. Glassy ones have 0.15 to 0.4 of it, and some lie between.", "The hybrid's gaps of these glasses can miss those of real films by about 2 eV either way. Silica's is 9.9 eV against a measured 8.9 (Afanas'ev and Stesmans, 2000), and MgO's barriers on GaN are 2.3 eV for holes and 0.1 for electrons, against a measured 1.2 and 2.8 (Supardan and colleagues, 2019)."], "against_photoemission": "This very pair wasn't compared. In the check's ZrO₂ on GaN, the insulator's conduction edge over the channel's valence edge is 0.32 eV below one group's measured value, and the barrier for holes is 0.75 eV above one group's measured value. Nitrogen moves the valence edge, and this design may miss by another amount.", "quench_ps": 13.8, "partly_crystallised": true, "strongest_bragg_peak_of_the_cations": 0.534, "barriers_ev": {"electrons": 1.088, "holes": 0.69}, "r2scan_gap_at_one_k_point_ev": 2.317, "largest_force_left_ev_angstrom": 0.112, "structure_from_learned_potential": {"lattice_angstrom": [[9.567, 5.524, 0.0], [-9.567, 5.524, 0.0], [0.0, 0.0, 45.229]], "sites_fractional": [["Ga", 0.0023, 0.5041, 0.6211], ["Ga", 0.1712, 0.8341, 0.6208], ["Ga", 0.0067, 0.0089, 0.6207], ["Ga", 0.1733, 0.343, 0.6203], ["Ga", 0.3375, 0.6703, 0.6202], ["Ga", 0.3403, 0.1736, 0.6188], ["Ga", 0.5074, 0.502, 0.6231], ["Ga", 0.6679, 0.8395, 0.6208], ["Ga", 0.5047, 0.0077, 0.6185], ["Ga", 0.6702, 0.3385, 0.6183], ["Ga", 0.8369, 0.6747, 0.6223], ["Ga", 0.8385, 0.1706, 0.6173], ["N", 0.1703, 0.6683, 0.6065], ["N", 0.3347, 0.0019, 0.606], ["N", 0.1729, 0.1756, 0.606], ["N", 0.3426, 0.5071, 0.6068], ["N", 0.5009, 0.8375, 0.6061], ["N", 0.5052, 0.3391, 0.6052], ["N", 0.6695, 0.6718, 0.6075], ["N", 0.837, 0.0017, 0.6059], ["N", 0.6715, 0.1722, 0.6047], ["N", 0.8379, 0.508, 0.6067], ["N", 0.0055, 0.8389, 0.6075], ["N", 0.005, 0.3405, 0.6059], ["Ga", 0.1672, 0.6668, 0.5631], ["Ga", 0.333, 0.9998, 0.5628], ["Ga", 0.1673, 0.1679, 0.5629], ["Ga", 0.3353, 0.5009, 0.5634], ["Ga", 0.5001, 0.8334, 0.5628], ["Ga", 0.5005, 0.3347, 0.5626], ["Ga", 0.6667, 0.6667, 0.5639], ["Ga", 0.8337, 0.9993, 0.5628], ["Ga", 0.6671, 0.1674, 0.5621], ["Ga", 0.8344, 0.5017, 0.5633], ["Ga", 0.0004, 0.8337, 0.5637], ["Ga", 0.0014, 0.3351, 0.5628], ["N", 0.0, 0.5, 0.5488], ["N", 0.1667, 0.8333, 0.5488], ["N", 0.0, 0.0, 0.5488], ["N", 0.1667, 0.3333, 0.5488], ["N", 0.3333, 0.6667, 0.5488], ["N", 0.3333, 0.1667, 0.5488], ["N", 0.5, 0.5, 0.5488], ["N", 0.6667, 0.8333, 0.5488], ["N", 0.5, 0.0, 0.5488], ["N", 0.6667, 0.3333, 0.5488], ["N", 0.8333, 0.6667, 0.5488], ["N", 0.8333, 0.1667, 0.5488], ["Ga", 0.0, 0.5, 0.5055], ["Ga", 0.1667, 0.8333, 0.5055], ["Ga", 0.0, 0.0, 0.5055], ["Ga", 0.1667, 0.3333, 0.5055], ["Ga", 0.3333, 0.6667, 0.5055], ["Ga", 0.3333, 0.1667, 0.5055], ["Ga", 0.5, 0.5, 0.5055], ["Ga", 0.6667, 0.8333, 0.5055], ["Ga", 0.5, 0.0, 0.5055], ["Ga", 0.6667, 0.3333, 0.5055], ["Ga", 0.8333, 0.6667, 0.5055], ["Ga", 0.8333, 0.1667, 0.5055], ["N", 0.1667, 0.6667, 0.4913], ["N", 0.3333, 1.0, 0.4913], ["N", 0.1667, 0.1667, 0.4913], ["N", 0.3333, 0.5, 0.4913], ["N", 0.5, 0.8333, 0.4913], ["N", 0.5, 0.3333, 0.4913], ["N", 0.6667, 0.6667, 0.4913], ["N", 0.8333, 1.0, 0.4913], ["N", 0.6667, 0.1667, 0.4913], ["N", 0.8333, 0.5, 0.4913], ["N", 0.0, 0.8333, 0.4913], ["N", 1.0, 0.3333, 0.4913], ["Ga", 0.1667, 0.6667, 0.4481], ["Ga", 0.3333, 1.0, 0.4481], ["Ga", 0.1667, 0.1667, 0.4481], ["Ga", 0.3333, 0.5, 0.4481], ["Ga", 0.5, 0.8333, 0.4481], ["Ga", 0.5, 0.3333, 0.4481], ["Ga", 0.6667, 0.6667, 0.4481], ["Ga", 0.8333, 1.0, 0.4481], ["Ga", 0.6667, 0.1667, 0.4481], ["Ga", 0.8333, 0.5, 0.4481], ["Ga", 0.0, 0.8333, 0.4481], ["Ga", 1.0, 0.3333, 0.4481], ["N", 0.0, 0.5, 0.4339], ["N", 0.1667, 0.8333, 0.4339], ["N", 0.0, 0.0, 0.4339], ["N", 0.1667, 0.3333, 0.4339], ["N", 0.3333, 0.6667, 0.4339], ["N", 0.3333, 0.1667, 0.4339], ["N", 0.5, 0.5, 0.4339], ["N", 0.6667, 0.8333, 0.4339], ["N", 0.5, 0.0, 0.4339], ["N", 0.6667, 0.3333, 0.4339], ["N", 0.8333, 0.6667, 0.4339], ["N", 0.8333, 0.1667, 0.4339], ["Ga", 0.0, 0.5, 0.3907], ["Ga", 0.1667, 0.8333, 0.3907], ["Ga", 0.0, 0.0, 0.3907], ["Ga", 0.1667, 0.3333, 0.3907], ["Ga", 0.3333, 0.6667, 0.3907], ["Ga", 0.3333, 0.1667, 0.3907], ["Ga", 0.5, 0.5, 0.3907], ["Ga", 0.6667, 0.8333, 0.3907], ["Ga", 0.5, 0.0, 0.3907], ["Ga", 0.6667, 0.3333, 0.3907], ["Ga", 0.8333, 0.6667, 0.3907], ["Ga", 0.8333, 0.1667, 0.3907], ["N", 0.1667, 0.6667, 0.3765], ["N", 0.3333, 1.0, 0.3765], ["N", 0.1667, 0.1667, 0.3765], ["N", 0.3333, 0.5, 0.3765], ["N", 0.5, 0.8333, 0.3765], ["N", 0.5, 0.3333, 0.3765], ["N", 0.6667, 0.6667, 0.3765], ["N", 0.8333, 1.0, 0.3765], ["N", 0.6667, 0.1667, 0.3765], ["N", 0.8333, 0.5, 0.3765], ["N", 0.0, 0.8333, 0.3765], ["N", 1.0, 0.3333, 0.3765], ["H", 0.3333, 1.0, 0.3539], ["H", 0.1667, 0.1667, 0.3539], ["H", 0.3333, 0.5, 0.3539], ["H", 0.5, 0.8333, 0.3539], ["H", 0.6667, 0.6667, 0.3539], ["H", 0.6667, 0.1667, 0.3539], ["H", 0.8333, 0.5, 0.3539], ["H", 0.0, 0.8333, 0.3539], ["H", 1.0, 0.3333, 0.3539], ["Ga", 0.9984, 0.4995, 0.9975], ["Ga", 0.1634, 0.8307, 0.0005], ["Ga", 0.9929, 0.9937, 0.999], ["Ga", 0.166, 0.3308, 0.9988], ["Ga", 0.3324, 0.6645, 0.0023], ["Ga", 0.3206, 0.1583, 0.0006], ["Ga", 0.4988, 0.4916, 0.001], ["Ga", 0.6617, 0.8293, 0.9996], ["Ga", 0.4929, 0.0013, 0.0017], ["Ga", 0.6647, 0.3294, 0.0009], ["Ga", 0.8315, 0.6636, 1.0], ["Ga", 0.8231, 0.1574, 0.9979], ["N", 0.1632, 0.6626, 0.0136], ["N", 0.3258, 0.9959, 0.0155], ["N", 0.1571, 0.1631, 0.0141], ["N", 0.3318, 0.4964, 0.0143], ["N", 0.4972, 0.8337, 0.0142], ["N", 0.4936, 0.3236, 0.0145], ["N", 0.6632, 0.6627, 0.0138], ["N", 0.8283, 0.9957, 0.0137], ["N", 0.6642, 0.1633, 0.0148], ["N", 0.8335, 0.4979, 0.0138], ["N", 0.997, 0.8296, 0.0143], ["N", 0.9951, 0.3296, 0.0112], ["Ga", 0.1655, 0.666, 0.0573], ["Ga", 0.3323, 0.9996, 0.058], ["Ga", 0.1651, 0.1662, 0.0572], ["Ga", 0.333, 0.4989, 0.0575], ["Ga", 0.5004, 0.8338, 0.0576], ["Ga", 0.4991, 0.3317, 0.0575], ["Ga", 0.6666, 0.6665, 0.0572], ["Ga", 0.8331, 0.9999, 0.0569], ["Ga", 0.6672, 0.1665, 0.0576], ["Ga", 0.8341, 0.5, 0.0571], ["Ga", 0.9997, 0.8333, 0.0573], ["Ga", 0.9991, 0.3328, 0.056], ["N", 0.0, 0.5, 0.0716], ["N", 0.1667, 0.8333, 0.0716], ["N", 0.0, 0.0, 0.0716], ["N", 0.1667, 0.3333, 0.0716], ["N", 0.3333, 0.6667, 0.0716], ["N", 0.3333, 0.1667, 0.0716], ["N", 0.5, 0.5, 0.0716], ["N", 0.6667, 0.8333, 0.0716], ["N", 0.5, 0.0, 0.0716], ["N", 0.6667, 0.3333, 0.0716], ["N", 0.8333, 0.6667, 0.0716], ["N", 0.8333, 0.1667, 0.0716], ["Ga", 0.0, 0.5, 0.1148], ["Ga", 0.1667, 0.8333, 0.1148], ["Ga", 0.0, 0.0, 0.1148], ["Ga", 0.1667, 0.3333, 0.1148], ["Ga", 0.3333, 0.6667, 0.1148], ["Ga", 0.3333, 0.1667, 0.1148], ["Ga", 0.5, 0.5, 0.1148], ["Ga", 0.6667, 0.8333, 0.1148], ["Ga", 0.5, 0.0, 0.1148], ["Ga", 0.6667, 0.3333, 0.1148], ["Ga", 0.8333, 0.6667, 0.1148], ["Ga", 0.8333, 0.1667, 0.1148], ["N", 0.1667, 0.6667, 0.129], ["N", 0.3333, 1.0, 0.129], ["N", 0.1667, 0.1667, 0.129], ["N", 0.3333, 0.5, 0.129], ["N", 0.5, 0.8333, 0.129], ["N", 0.5, 0.3333, 0.129], ["N", 0.6667, 0.6667, 0.129], ["N", 0.8333, 1.0, 0.129], ["N", 0.6667, 0.1667, 0.129], ["N", 0.8333, 0.5, 0.129], ["N", 0.0, 0.8333, 0.129], ["N", 1.0, 0.3333, 0.129], ["Ga", 0.1667, 0.6667, 0.1723], ["Ga", 0.3333, 1.0, 0.1723], ["Ga", 0.1667, 0.1667, 0.1723], ["Ga", 0.3333, 0.5, 0.1723], ["Ga", 0.5, 0.8333, 0.1723], ["Ga", 0.5, 0.3333, 0.1723], ["Ga", 0.6667, 0.6667, 0.1723], ["Ga", 0.8333, 1.0, 0.1723], ["Ga", 0.6667, 0.1667, 0.1723], ["Ga", 0.8333, 0.5, 0.1723], ["Ga", 0.0, 0.8333, 0.1723], ["Ga", 1.0, 0.3333, 0.1723], ["N", 0.0, 0.5, 0.1864], ["N", 0.1667, 0.8333, 0.1864], ["N", 0.0, 0.0, 0.1864], ["N", 0.1667, 0.3333, 0.1864], ["N", 0.3333, 0.6667, 0.1864], ["N", 0.3333, 0.1667, 0.1864], ["N", 0.5, 0.5, 0.1864], ["N", 0.6667, 0.8333, 0.1864], ["N", 0.5, 0.0, 0.1864], ["N", 0.6667, 0.3333, 0.1864], ["N", 0.8333, 0.6667, 0.1864], ["N", 0.8333, 0.1667, 0.1864], ["Ga", 0.0, 0.5, 0.2297], ["Ga", 0.1667, 0.8333, 0.2297], ["Ga", 0.0, 0.0, 0.2297], ["Ga", 0.1667, 0.3333, 0.2297], ["Ga", 0.3333, 0.6667, 0.2297], ["Ga", 0.3333, 0.1667, 0.2297], ["Ga", 0.5, 0.5, 0.2297], ["Ga", 0.6667, 0.8333, 0.2297], ["Ga", 0.5, 0.0, 0.2297], ["Ga", 0.6667, 0.3333, 0.2297], ["Ga", 0.8333, 0.6667, 0.2297], ["Ga", 0.8333, 0.1667, 0.2297], ["N", 0.1667, 0.6667, 0.2438], ["N", 0.3333, 1.0, 0.2438], ["N", 0.1667, 0.1667, 0.2438], ["N", 0.3333, 0.5, 0.2438], ["N", 0.5, 0.8333, 0.2438], ["N", 0.5, 0.3333, 0.2438], ["N", 0.6667, 0.6667, 0.2438], ["N", 0.8333, 1.0, 0.2438], ["N", 0.6667, 0.1667, 0.2438], ["N", 0.8333, 0.5, 0.2438], ["N", 0.0, 0.8333, 0.2438], ["N", 1.0, 0.3333, 0.2438], ["H", 0.3333, 1.0, 0.2664], ["H", 0.1667, 0.1667, 0.2664], ["H", 0.3333, 0.5, 0.2664], ["H", 0.5, 0.8333, 0.2664], ["H", 0.6667, 0.6667, 0.2664], ["H", 0.6667, 0.1667, 0.2664], ["H", 0.8333, 0.5, 0.2664], ["H", 0.0, 0.8333, 0.2664], ["H", 1.0, 0.3333, 0.2664], ["O", 0.0088, 0.587, 0.721], ["O", 0.8665, 0.3711, 0.8984], ["Y", 0.1856, 0.0054, 0.6842], ["O", 0.8703, 0.2825, 0.7133], ["Zr", 0.135, 0.967, 0.9324], ["O", 0.6136, 0.0318, 0.7142], ["N", 0.7509, 0.9921, 0.8376], ["Y", 0.4052, 0.6675, 0.7533], ["O", 0.6745, 0.3341, 0.6596], ["O", 0.8411, 0.2956, 0.8382], ["Zr", 0.3665, 0.5178, 0.9381], ["O", 0.8024, 0.6245, 0.792], ["O", 0.0481, 0.1939, 0.8325], ["O", 0.1777, 0.3762, 0.6607], ["Zr", 0.8368, 0.4509, 0.8108], ["O", 0.3759, 0.1096, 0.7177], ["O", 0.9845, 0.2097, 0.8911], ["N", 0.097, 0.8972, 0.729], ["O", 0.1807, 0.3499, 0.9571], ["Y", 0.9682, 0.7007, 0.7571], ["Y", 0.038, 0.4198, 0.7488], ["O", 0.1257, 0.7809, 0.9029], ["N", 0.649, 0.3834, 0.8388], ["O", 0.4824, 0.0219, 0.9613], ["Zr", 0.4934, 0.2447, 0.8104], ["O", 0.2192, 0.1166, 0.7675], ["Y", 0.272, 0.368, 0.8237], ["O", 0.2979, 0.0721, 0.9046], ["O", 0.6488, 0.3168, 0.7136], ["Zr", 0.7041, 0.189, 0.6833], ["O", 0.167, 0.8249, 0.959], ["Zr", 0.6184, 0.5182, 0.7612], ["O", 0.802, 0.6353, 0.8949], ["O", 0.3628, 0.4255, 0.8659], ["Y", 0.7414, 0.7839, 0.8122], ["O", 0.0109, 0.511, 0.9543], ["Y", 0.5866, 0.5062, 0.8723], ["O", 0.8676, 0.2917, 0.7809], ["O", 0.3366, 0.6748, 0.6637], ["Zr", 0.2908, 0.9635, 0.7487], ["N", 0.5039, 0.4798, 0.6651], ["O", 0.5738, 0.0959, 0.8997], ["O", 0.1486, 0.8578, 0.7862], ["Y", 0.0322, 0.4035, 0.8656], ["O", 0.6097, 0.3535, 0.9008], ["Y", 0.4769, 0.1968, 0.9351], ["O", 0.2225, 0.5345, 0.7166], ["O", 0.2134, 0.5311, 0.8374], ["Zr", 0.9251, 0.0354, 0.866], ["O", 0.0232, 0.5644, 0.7831], ["Zr", 0.201, 0.691, 0.9314], ["Zr", 0.1183, 0.9902, 0.8133], ["Y", 0.7872, 0.7836, 0.9312], ["O", 0.2454, 0.454, 0.773], ["O", 0.8329, 0.6826, 0.6635], ["O", 0.8462, 0.1782, 0.6581], ["Zr", 0.4732, 0.3045, 0.6924], ["O", 0.3352, 0.6596, 0.9603], ["O", 0.6634, 0.3585, 0.7782], ["Y", 0.0129, 0.1985, 0.6889], ["O", 0.979, 0.9629, 0.9587], ["O", 0.2824, 0.1276, 0.9605], ["Zr", 0.0114, 0.0207, 0.7462], ["O", 0.3628, 0.1684, 0.659], ["O", 0.387, 0.8071, 0.9077], ["O", 0.9752, 0.586, 0.8436], ["O", 0.6481, 0.8476, 0.6614], ["N", 0.465, 0.4483, 0.7277], ["Y", 0.1857, 0.7056, 0.8172], ["Y", 0.8061, 0.4865, 0.9304], ["O", 0.7732, 0.6268, 0.7279], ["Zr", 0.4986, 0.8646, 0.688], ["O", 0.0309, 0.0369, 0.6608], ["O", 0.5845, 0.6701, 0.845], ["O", 0.4824, 0.466, 0.9604], ["O", 0.8789, 0.9778, 0.7123], ["O", 0.3739, 0.8034, 0.7838], ["Y", 0.359, 0.9529, 0.8763], ["O", 0.2945, 0.1675, 0.8269], ["Y", 0.5939, 0.964, 0.9346], ["O", 0.0048, 0.5293, 0.6623], ["Y", 0.8248, 0.515, 0.6905], ["N", 0.9694, 0.9228, 0.8994], ["O", 0.1777, 0.8761, 0.8445], ["Y", 0.7405, 0.7702, 0.6944], ["N", 0.9441, 0.8828, 0.8401], ["Zr", 0.5265, 0.9556, 0.8113], ["O", 0.3987, 0.8186, 0.8431], ["O", 0.1834, 0.8255, 0.6625], ["Y", 0.6759, 0.1879, 0.7526], ["Y", 0.9863, 0.301, 0.934], ["O", 0.5233, 0.6257, 0.9085], ["O", 0.1945, 0.522, 0.9071], ["Zr", 0.8686, 0.1228, 0.8043], ["Zr", 0.685, 0.261, 0.871], ["O", 0.6671, 0.3318, 0.9606], ["O", 0.0659, 0.2279, 0.7412], ["N", 0.9282, 0.9785, 0.7862], ["O", 0.5189, 0.713, 0.71], ["Zr", 0.9815, 0.7711, 0.8712], ["O", 0.2511, 0.2608, 0.7026], ["O", 0.435, 0.3765, 0.7881], ["O", 0.5887, 0.6752, 0.774], ["O", 0.5224, 0.1017, 0.8397], ["Zr", 0.3534, 0.4954, 0.6873], ["Zr", 0.2846, 0.3136, 0.7504], ["O", 0.8053, 0.1407, 0.9566], ["O", 0.3251, 0.8211, 0.7179], ["O", 0.6523, 0.8287, 0.9586], ["O", 0.6785, 0.0187, 0.7804], ["Zr", 0.1639, 0.6608, 0.6899], ["Y", 0.4012, 0.6509, 0.8698], ["O", 0.5326, 0.0234, 0.6593], ["O", 0.8286, 0.6564, 0.9591], ["O", 0.4695, 0.0812, 0.7814]]}, "structure_after_r2scan": {"lattice_angstrom": [[9.567, 5.524, 0.0], [-9.567, 5.524, 0.0], [0.0, 0.0, 45.229]], "sites_fractional": [["Ga", 0.0008, 0.5026, 0.6212], ["Ga", 0.17, 0.8321, 0.6209], ["Ga", 0.0053, 0.007, 0.6209], ["Ga", 0.1717, 0.3414, 0.6205], ["Ga", 0.3361, 0.6687, 0.6204], ["Ga", 0.3391, 0.1717, 0.6189], ["Ga", 0.5056, 0.4999, 0.6234], ["Ga", 0.6666, 0.8376, 0.6209], ["Ga", 0.5036, 0.0059, 0.6188], ["Ga", 0.6688, 0.3367, 0.6186], ["Ga", 0.8357, 0.6733, 0.6223], ["Ga", 0.8372, 0.169, 0.6177], ["N", 0.169, 0.6667, 0.6065], ["N", 0.3339, 0.0003, 0.606], ["N", 0.1719, 0.174, 0.6062], ["N", 0.341, 0.5056, 0.6068], ["N", 0.4999, 0.8361, 0.6061], ["N", 0.504, 0.3372, 0.6053], ["N", 0.6683, 0.6702, 0.6075], ["N", 0.8358, 0.0005, 0.606], ["N", 0.6705, 0.1707, 0.6049], ["N", 0.8364, 0.5065, 0.6068], ["N", 0.0046, 0.8375, 0.6075], ["N", 0.0036, 0.3389, 0.606], ["Ga", 0.1671, 0.6666, 0.5632], ["Ga", 0.333, 0.9997, 0.5629], ["Ga", 0.1672, 0.1679, 0.5631], ["Ga", 0.3351, 0.5008, 0.5636], ["Ga", 0.4999, 0.8332, 0.563], ["Ga", 0.5005, 0.3346, 0.5627], ["Ga", 0.6665, 0.6665, 0.564], ["Ga", 0.8336, 0.9993, 0.5629], ["Ga", 0.667, 0.1673, 0.5622], ["Ga", 0.8342, 0.5016, 0.5634], ["Ga", 0.0003, 0.8336, 0.5638], ["Ga", 0.0012, 0.3349, 0.5629], ["N", 0.0, 0.5, 0.5488], ["N", 0.1667, 0.8333, 0.5488], ["N", 0.0, 0.0, 0.5488], ["N", 0.1667, 0.3333, 0.5488], ["N", 0.3333, 0.6667, 0.5488], ["N", 0.3333, 0.1667, 0.5488], ["N", 0.5, 0.5, 0.5488], ["N", 0.6667, 0.8333, 0.5488], ["N", 0.5, 0.0, 0.5488], ["N", 0.6667, 0.3333, 0.5488], ["N", 0.8333, 0.6667, 0.5488], ["N", 0.8333, 0.1667, 0.5488], ["Ga", 0.0, 0.5, 0.5055], ["Ga", 0.1667, 0.8333, 0.5055], ["Ga", 0.0, 0.0, 0.5055], ["Ga", 0.1667, 0.3333, 0.5055], ["Ga", 0.3333, 0.6667, 0.5055], ["Ga", 0.3333, 0.1667, 0.5055], ["Ga", 0.5, 0.5, 0.5055], ["Ga", 0.6667, 0.8333, 0.5055], ["Ga", 0.5, 0.0, 0.5055], ["Ga", 0.6667, 0.3333, 0.5055], ["Ga", 0.8333, 0.6667, 0.5055], ["Ga", 0.8333, 0.1667, 0.5055], ["N", 0.1667, 0.6667, 0.4913], ["N", 0.3333, 1.0, 0.4913], ["N", 0.1667, 0.1667, 0.4913], ["N", 0.3333, 0.5, 0.4913], ["N", 0.5, 0.8333, 0.4913], ["N", 0.5, 0.3333, 0.4913], ["N", 0.6667, 0.6667, 0.4913], ["N", 0.8333, 1.0, 0.4913], ["N", 0.6667, 0.1667, 0.4913], ["N", 0.8333, 0.5, 0.4913], ["N", 0.0, 0.8333, 0.4913], ["N", 1.0, 0.3333, 0.4913], ["Ga", 0.1667, 0.6667, 0.4481], ["Ga", 0.3333, 1.0, 0.4481], ["Ga", 0.1667, 0.1667, 0.4481], ["Ga", 0.3333, 0.5, 0.4481], ["Ga", 0.5, 0.8333, 0.4481], ["Ga", 0.5, 0.3333, 0.4481], ["Ga", 0.6667, 0.6667, 0.4481], ["Ga", 0.8333, 1.0, 0.4481], ["Ga", 0.6667, 0.1667, 0.4481], ["Ga", 0.8333, 0.5, 0.4481], ["Ga", 0.0, 0.8333, 0.4481], ["Ga", 1.0, 0.3333, 0.4481], ["N", 0.0, 0.5, 0.4339], ["N", 0.1667, 0.8333, 0.4339], ["N", 0.0, 0.0, 0.4339], ["N", 0.1667, 0.3333, 0.4339], ["N", 0.3333, 0.6667, 0.4339], ["N", 0.3333, 0.1667, 0.4339], ["N", 0.5, 0.5, 0.4339], ["N", 0.6667, 0.8333, 0.4339], ["N", 0.5, 0.0, 0.4339], ["N", 0.6667, 0.3333, 0.4339], ["N", 0.8333, 0.6667, 0.4339], ["N", 0.8333, 0.1667, 0.4339], ["Ga", 0.0, 0.5, 0.3907], ["Ga", 0.1667, 0.8333, 0.3907], ["Ga", 0.0, 0.0, 0.3907], ["Ga", 0.1667, 0.3333, 0.3907], ["Ga", 0.3333, 0.6667, 0.3907], ["Ga", 0.3333, 0.1667, 0.3907], ["Ga", 0.5, 0.5, 0.3907], ["Ga", 0.6667, 0.8333, 0.3907], ["Ga", 0.5, 0.0, 0.3907], ["Ga", 0.6667, 0.3333, 0.3907], ["Ga", 0.8333, 0.6667, 0.3907], ["Ga", 0.8333, 0.1667, 0.3907], ["N", 0.1667, 0.6667, 0.3765], ["N", 0.3333, 1.0, 0.3765], ["N", 0.1667, 0.1667, 0.3765], ["N", 0.3333, 0.5, 0.3765], ["N", 0.5, 0.8333, 0.3765], ["N", 0.5, 0.3333, 0.3765], ["N", 0.6667, 0.6667, 0.3765], ["N", 0.8333, 1.0, 0.3765], ["N", 0.6667, 0.1667, 0.3765], ["N", 0.8333, 0.5, 0.3765], ["N", 0.0, 0.8333, 0.3765], ["N", 1.0, 0.3333, 0.3765], ["H", 0.3333, 1.0, 0.3539], ["H", 0.1667, 0.1667, 0.3539], ["H", 0.3333, 0.5, 0.3539], ["H", 0.5, 0.8333, 0.3539], ["H", 0.6667, 0.6667, 0.3539], ["H", 0.6667, 0.1667, 0.3539], ["H", 0.8333, 0.5, 0.3539], ["H", 0.0, 0.8333, 0.3539], ["H", 1.0, 0.3333, 0.3539], ["Ga", 0.9991, 0.5, 0.9975], ["Ga", 0.1647, 0.8309, 0.0005], ["Ga", 0.9945, 0.9938, 0.999], ["Ga", 0.1669, 0.3312, 0.999], ["Ga", 0.3336, 0.6648, 0.0021], ["Ga", 0.322, 0.1589, 0.0005], ["Ga", 0.4992, 0.4922, 0.001], ["Ga", 0.6633, 0.83, 0.9995], ["Ga", 0.4943, 0.0013, 0.0015], ["Ga", 0.6657, 0.3299, 0.0008], ["Ga", 0.8324, 0.6639, 0.9999], ["Ga", 0.8241, 0.1576, 0.9981], ["N", 0.1645, 0.6629, 0.0137], ["N", 0.3273, 0.9963, 0.0154], ["N", 0.1586, 0.1635, 0.0141], ["N", 0.3325, 0.4969, 0.0145], ["N", 0.4984, 0.8338, 0.0142], ["N", 0.4947, 0.3243, 0.0144], ["N", 0.6643, 0.6632, 0.0138], ["N", 0.8298, 0.9961, 0.0138], ["N", 0.6651, 0.1638, 0.0148], ["N", 0.8343, 0.4982, 0.0138], ["N", 0.9982, 0.8297, 0.0144], ["N", 0.9959, 0.3301, 0.0114], ["Ga", 0.1656, 0.666, 0.0572], ["Ga", 0.3325, 0.9997, 0.0579], ["Ga", 0.1652, 0.1662, 0.0571], ["Ga", 0.333, 0.499, 0.0575], ["Ga", 0.5005, 0.834, 0.0574], ["Ga", 0.4992, 0.3317, 0.0574], ["Ga", 0.6667, 0.6666, 0.0571], ["Ga", 0.8333, 0.9999, 0.0568], ["Ga", 0.6672, 0.1665, 0.0575], ["Ga", 0.8341, 0.5001, 0.057], ["Ga", 0.9998, 0.8332, 0.0572], ["Ga", 0.9991, 0.3329, 0.056], ["N", 0.0, 0.5, 0.0716], ["N", 0.1667, 0.8333, 0.0716], ["N", 0.0, 0.0, 0.0716], ["N", 0.1667, 0.3333, 0.0716], ["N", 0.3333, 0.6667, 0.0716], ["N", 0.3333, 0.1667, 0.0716], ["N", 0.5, 0.5, 0.0716], ["N", 0.6667, 0.8333, 0.0716], ["N", 0.5, 0.0, 0.0716], ["N", 0.6667, 0.3333, 0.0716], ["N", 0.8333, 0.6667, 0.0716], ["N", 0.8333, 0.1667, 0.0716], ["Ga", 0.0, 0.5, 0.1148], ["Ga", 0.1667, 0.8333, 0.1148], ["Ga", 0.0, 0.0, 0.1148], ["Ga", 0.1667, 0.3333, 0.1148], ["Ga", 0.3333, 0.6667, 0.1148], ["Ga", 0.3333, 0.1667, 0.1148], ["Ga", 0.5, 0.5, 0.1148], ["Ga", 0.6667, 0.8333, 0.1148], ["Ga", 0.5, 0.0, 0.1148], ["Ga", 0.6667, 0.3333, 0.1148], ["Ga", 0.8333, 0.6667, 0.1148], ["Ga", 0.8333, 0.1667, 0.1148], ["N", 0.1667, 0.6667, 0.129], ["N", 0.3333, 1.0, 0.129], ["N", 0.1667, 0.1667, 0.129], ["N", 0.3333, 0.5, 0.129], ["N", 0.5, 0.8333, 0.129], ["N", 0.5, 0.3333, 0.129], ["N", 0.6667, 0.6667, 0.129], ["N", 0.8333, 1.0, 0.129], ["N", 0.6667, 0.1667, 0.129], ["N", 0.8333, 0.5, 0.129], ["N", 0.0, 0.8333, 0.129], ["N", 1.0, 0.3333, 0.129], ["Ga", 0.1667, 0.6667, 0.1723], ["Ga", 0.3333, 1.0, 0.1723], ["Ga", 0.1667, 0.1667, 0.1723], ["Ga", 0.3333, 0.5, 0.1723], ["Ga", 0.5, 0.8333, 0.1723], ["Ga", 0.5, 0.3333, 0.1723], ["Ga", 0.6667, 0.6667, 0.1723], ["Ga", 0.8333, 1.0, 0.1723], ["Ga", 0.6667, 0.1667, 0.1723], ["Ga", 0.8333, 0.5, 0.1723], ["Ga", 0.0, 0.8333, 0.1723], ["Ga", 1.0, 0.3333, 0.1723], ["N", 0.0, 0.5, 0.1864], ["N", 0.1667, 0.8333, 0.1864], ["N", 0.0, 0.0, 0.1864], ["N", 0.1667, 0.3333, 0.1864], ["N", 0.3333, 0.6667, 0.1864], ["N", 0.3333, 0.1667, 0.1864], ["N", 0.5, 0.5, 0.1864], ["N", 0.6667, 0.8333, 0.1864], ["N", 0.5, 0.0, 0.1864], ["N", 0.6667, 0.3333, 0.1864], ["N", 0.8333, 0.6667, 0.1864], ["N", 0.8333, 0.1667, 0.1864], ["Ga", 0.0, 0.5, 0.2297], ["Ga", 0.1667, 0.8333, 0.2297], ["Ga", 0.0, 0.0, 0.2297], ["Ga", 0.1667, 0.3333, 0.2297], ["Ga", 0.3333, 0.6667, 0.2297], ["Ga", 0.3333, 0.1667, 0.2297], ["Ga", 0.5, 0.5, 0.2297], ["Ga", 0.6667, 0.8333, 0.2297], ["Ga", 0.5, 0.0, 0.2297], ["Ga", 0.6667, 0.3333, 0.2297], ["Ga", 0.8333, 0.6667, 0.2297], ["Ga", 0.8333, 0.1667, 0.2297], ["N", 0.1667, 0.6667, 0.2438], ["N", 0.3333, 1.0, 0.2438], ["N", 0.1667, 0.1667, 0.2438], ["N", 0.3333, 0.5, 0.2438], ["N", 0.5, 0.8333, 0.2438], ["N", 0.5, 0.3333, 0.2438], ["N", 0.6667, 0.6667, 0.2438], ["N", 0.8333, 1.0, 0.2438], ["N", 0.6667, 0.1667, 0.2438], ["N", 0.8333, 0.5, 0.2438], ["N", 0.0, 0.8333, 0.2438], ["N", 1.0, 0.3333, 0.2438], ["H", 0.3333, 1.0, 0.2664], ["H", 0.1667, 0.1667, 0.2664], ["H", 0.3333, 0.5, 0.2664], ["H", 0.5, 0.8333, 0.2664], ["H", 0.6667, 0.6667, 0.2664], ["H", 0.6667, 0.1667, 0.2664], ["H", 0.8333, 0.5, 0.2664], ["H", 0.0, 0.8333, 0.2664], ["H", 1.0, 0.3333, 0.2664], ["O", 0.0053, 0.5819, 0.7209], ["O", 0.8669, 0.369, 0.8981], ["Y", 0.1825, 0.0016, 0.6842], ["O", 0.8662, 0.2774, 0.7138], ["Zr", 0.1366, 0.9655, 0.9325], ["O", 0.6096, 0.0278, 0.7144], ["N", 0.7554, 0.9944, 0.84], ["Y", 0.4023, 0.6636, 0.7532], ["O", 0.672, 0.331, 0.6598], ["O", 0.8401, 0.296, 0.8381], ["Zr", 0.3649, 0.5156, 0.9377], ["O", 0.7999, 0.6235, 0.7917], ["O", 0.0472, 0.2045, 0.8335], ["O", 0.1746, 0.3718, 0.6608], ["Zr", 0.8345, 0.4508, 0.8107], ["O", 0.3738, 0.107, 0.7178], ["O", 0.9874, 0.2077, 0.8925], ["N", 0.0939, 0.8948, 0.7289], ["O", 0.18, 0.3495, 0.9576], ["Y", 0.9655, 0.6972, 0.7566], ["Y", 0.0355, 0.4162, 0.7489], ["O", 0.1274, 0.7803, 0.9028], ["N", 0.6461, 0.3827, 0.8387], ["O", 0.4859, 0.0197, 0.9611], ["Zr", 0.4909, 0.2429, 0.8102], ["O", 0.2164, 0.113, 0.7675], ["Y", 0.2724, 0.3701, 0.8231], ["O", 0.299, 0.0711, 0.9048], ["O", 0.6461, 0.3128, 0.7137], ["Zr", 0.7007, 0.1853, 0.6836], ["O", 0.1693, 0.8237, 0.9592], ["Zr", 0.6164, 0.5165, 0.7613], ["O", 0.8023, 0.635, 0.895], ["O", 0.3626, 0.4262, 0.8654], ["Y", 0.7422, 0.7843, 0.8121], ["O", 0.0109, 0.5111, 0.9547], ["Y", 0.5866, 0.5065, 0.8725], ["O", 0.8652, 0.2889, 0.7811], ["O", 0.3344, 0.6717, 0.6636], ["Zr", 0.2876, 0.9596, 0.7484], ["N", 0.5025, 0.4776, 0.6652], ["O", 0.5744, 0.0955, 0.8995], ["O", 0.1462, 0.8533, 0.7859], ["Y", 0.0324, 0.3952, 0.8655], ["O", 0.6105, 0.3533, 0.9009], ["Y", 0.4796, 0.1944, 0.935], ["O", 0.2203, 0.5313, 0.7165], ["O", 0.2124, 0.5312, 0.8376], ["Zr", 0.9311, 0.0369, 0.8665], ["O", 0.0198, 0.5611, 0.783], ["Zr", 0.2025, 0.6904, 0.9311], ["Zr", 0.1206, 0.9875, 0.8129], ["Y", 0.7874, 0.7816, 0.931], ["O", 0.2429, 0.4509, 0.773], ["O", 0.8314, 0.6806, 0.6634], ["O", 0.8436, 0.1754, 0.6584], ["Zr", 0.4703, 0.3005, 0.6925], ["O", 0.3356, 0.6577, 0.9603], ["O", 0.6609, 0.3556, 0.7782], ["Y", 0.0102, 0.1952, 0.689], ["O", 0.9812, 0.9613, 0.959], ["O", 0.2861, 0.1275, 0.9605], ["Zr", 0.0074, 0.0193, 0.7467], ["O", 0.3601, 0.1644, 0.659], ["O", 0.3886, 0.8063, 0.9078], ["O", 0.972, 0.5872, 0.8432], ["O", 0.6461, 0.8437, 0.6614], ["N", 0.4616, 0.4466, 0.7274], ["Y", 0.1819, 0.7021, 0.8172], ["Y", 0.8069, 0.486, 0.9299], ["O", 0.7698, 0.6228, 0.7278], ["Zr", 0.4961, 0.8609, 0.6881], ["O", 0.0265, 0.0324, 0.661], ["O", 0.5851, 0.6703, 0.8448], ["O", 0.482, 0.4678, 0.9606], ["O", 0.8743, 0.9747, 0.7131], ["O", 0.37, 0.7997, 0.7834], ["Y", 0.359, 0.951, 0.8764], ["O", 0.2918, 0.1682, 0.8267], ["Y", 0.598, 0.9642, 0.9339], ["O", 0.0018, 0.5257, 0.6623], ["Y", 0.8217, 0.5121, 0.6905], ["N", 0.9713, 0.9217, 0.8998], ["O", 0.1797, 0.8762, 0.8443], ["Y", 0.7388, 0.768, 0.6944], ["N", 0.9474, 0.8837, 0.8402], ["Zr", 0.5185, 0.9525, 0.8107], ["O", 0.397, 0.8169, 0.843], ["O", 0.1814, 0.8227, 0.6625], ["Y", 0.6746, 0.1847, 0.7527], ["Y", 0.9869, 0.3026, 0.9343], ["O", 0.5227, 0.6249, 0.9085], ["O", 0.1938, 0.5199, 0.9074], ["Zr", 0.8654, 0.1244, 0.806], ["Zr", 0.6843, 0.2607, 0.8707], ["O", 0.6687, 0.332, 0.9606], ["O", 0.0647, 0.2259, 0.7408], ["N", 0.9295, 0.9808, 0.7872], ["O", 0.5176, 0.7109, 0.7101], ["Zr", 0.9828, 0.7699, 0.8709], ["O", 0.2499, 0.2578, 0.7024], ["O", 0.4326, 0.3743, 0.7876], ["O", 0.5849, 0.6721, 0.7744], ["O", 0.5194, 0.1007, 0.8396], ["Zr", 0.3513, 0.4916, 0.6874], ["Zr", 0.2821, 0.31, 0.7503], ["O", 0.8065, 0.1421, 0.9569], ["O", 0.322, 0.8173, 0.7176], ["O", 0.6547, 0.8296, 0.9587], ["O", 0.6771, 0.0167, 0.7819], ["Zr", 0.1613, 0.6569, 0.6899], ["Y", 0.4019, 0.6503, 0.8696], ["O", 0.5303, 0.0199, 0.6595], ["O", 0.8286, 0.6551, 0.9592], ["O", 0.4655, 0.0784, 0.7813]]}, "definitions": "The barrier for holes is the channel's valence edge less the insulator's, and that for electrons is the insulator's conduction edge less the channel's. By our own rule, the glass's valence edge passes over one filled level for every 20 anions, which in oxides usually puts it 0.2 to 0.7 eV under the highest, and with nitrogen can put it further. Its conduction edge passes over up to as many empty levels that are spread over fewer than ten atoms.", "run_times": ["r²SCAN and HSE06 on the channel's crystal (4 atoms): 11 s on 16 vCPUs (Intel Xeon).", "melt, quench and vibrations of the glass with PET-MAD, 6 runs (96 atoms): 1,442 to 2,959 s each on 4 vCPUs (AMD EPYC).", "r²SCAN relaxation of the glass in the DFT code, 6 runs (96 atoms): 143 to 380 s each on 16 vCPUs (AMD EPYC, Intel Xeon).", "levels of the glass in the DFT code, once with HSE06 and twice with dielectric-dependent PBE0, 6 runs (96 atoms): 178 to 672 s each on 16 vCPUs (AMD EPYC, Intel Xeon).", "melt and quench of the insulator on the channel with PET-MAD, 10 runs (283 atoms): 654 to 1,534 s each on 16 vCPUs (AMD EPYC, Intel Xeon).", "r²SCAN relaxation of the stack in the DFT code, 10 runs (373 atoms): 397 to 1,052 s each on 16 vCPUs (AMD EPYC, Intel Xeon)."]}